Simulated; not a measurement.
{"material": "amorphous Al₂O₃", "defect": "O vacancy", "method": "These results are calculated by density functional theory, in the hybrid HSE06 unless a key names another functional. The film is modelled by 6 periodic cells, with no surface, which were chosen from 8 for a low energy and a wide gap. First the learned potential PET-MAD-S 1.6 quenched them from the melt at about 60 K/ps, with springs to keep hot anions from pairing. r²SCAN then aged each by keeping whichever of over 100 local disturbances lowered it, and r²SCAN+rVV10 relaxed it to zero stress. Plain r²SCAN then relaxed its atoms once more. Each site is a random O atom of a cell. The film only relaxes about the defect, and isn't melted or annealed with it. The search can move the defect by a bond or more, and to another place at each charge. Our plane-wave PAW DFT code relaxed each charge at fixed volume and spin, first in r²SCAN (500 eV) from distorted starts and from the neighbouring charges' structures, and then in HSE06 (450 eV) from the best of those, at the k-point (¼, ¼, ¼), with Γ too for the band edges. Spin–orbit coupling and zero-point motion are left out. Charged cells have Kumagai and Oba's correction, and vertical levels that of Gake et al., both in our own code, with the film's dielectric constants from perturbation theory in r²SCAN, at Γ in one to three of its cells.", "known_error": "In our tests, mostly on vacancies, H and main-group guests in oxides and nitrides, a site's thermodynamic level in HSE06 moved by 0.05 eV in VASP at the same structures (root mean square), by 0.2 in a cell four times as large, and by 0.2 with 60% more starts, which moved a mean of six sites by 0.1. Most hardly moved, and a few by 1 eV or more. Those starts moved HSE06's vertical levels by 0.4 eV, and formation energies in both HSE06 and r²SCAN by 0.2, apart from two sites in Si₃N₄. Where we compared them, HSE06's gaps of such cells lay from about 1.5 eV under measured ones (SiO₂ and AlN) to about 1 over (Nb₂O₅), so whether a level near an edge is in a real film's gap isn't settled.", "check_against_measurements": "In HSE06, eleven vertical levels in amorphous oxides were 0.9 eV from measured absorption, photoemission and detrapping energies (root mean square), which misses our bar of 0.6, though an absorption also has the attraction that these leave out. The error in a change was 1.2 eV, against 2.1 for predicting none. HSE06's thermodynamic levels in two silicate glasses failed against redox potentials in melts: under 80% of pairs were in order, and changes were worse than predicting none. A melt compensates each charge and these cells don't, and the errors follow the defect's charge, by about 1 eV for each unit.", "definitions": "A level is the Fermi level at which two relaxed charges are equal in energy, whatever barrier lies between them. A vertical level keeps the atoms of its first charge, and has no attraction between electron and hole. Each method's edges are its own highest filled and lowest empty levels of the same cell with nothing added. They can be tail states, and they and the film's own traps can lie on the miscoordinated atoms that a fast quench leaves. U is the level at which a charge gains an electron less that at which it loses one. It is given only at sites where every carrier is on or beside the defect, so its mean needn't be the difference of the mean levels. A carrier counts as spread if under about half of it lies in a sphere of 15 atoms' volume. So small a cell can't hold a shallow, hydrogen-like state. A state with no unpaired electron is spin-restricted. Each method has its own state of each charge, which is the lowest that it found, except that one with a spread carrier has to be 0.7 eV lower to count, and one with a carrier trapped elsewhere 0.5 eV. Charges that weren't tried can be lower, as the film itself can trap further carriers. A bond is any contact within 0.45 Å of the covalent radii's sum that no third atom bridges at over 80°. Formation energies have the Fermi level at the method's own valence edge, and exchange atoms with O₂ molecules. They leave out what the glass itself gained, where undoing the defect shows a gain. That as first relaxed is of the vacancy where it was made, with no search. An atom's spin or share is that in its Voronoi cell.", "charges_tried": ["+2", "+1", "0", "−1", "−2"], "site": "10 of 12", "place_angstrom": [9.67, 6.57, 1.18], "bonds_of_the_O_that_was_there_in_r2scan": "Al at 1.76, Al at 1.83, Al at 1.91 Å", "the_host_cells_atoms_by_number_of_bonds_in_r2scan": {"Al": {"4": 21, "5": 19, "6": 4}, "O": {"2": 3, "3": 55, "4": 8}}, "structure_before_relaxing_made_from_the_r2scan_host": {"lattice_angstrom": [[10.424, -0.027, -0.093], [-0.027, 10.313, 0.183], [-0.093, 0.183, 10.787]], "positions_angstrom": {"Al1": [9.85, 7.89, 7.23], "Al2": [8.38, 10.27, 3.46], "Al3": [8.18, 6.14, 5.24], "Al4": [0.93, 5.05, 7.98], "Al5": [5.69, 5.9, 3.45], "Al6": [1.79, 2.8, 6.66], "Al7": [2.08, 7.62, 9.2], "Al8": [0.08, 8.21, 1.06], "Al9": [9.79, 3.28, 1.02], "Al10": [8.71, 2.98, 4.95], "Al11": [10.12, 2.55, 9.22], "Al12": [8.47, 6.77, 2.45], "Al13": [10.08, 0.54, 0.66], "Al14": [3.24, 4.98, 10.33], "Al15": [7.33, 9.26, 1.21], "Al16": [2.07, 2.69, 1.3], "Al17": [3.7, 8.1, 3.71], "Al18": [0.57, 10.31, 8.27], "Al19": [4.55, 8.71, 7.82], "Al20": [1.11, 3.77, 4.0], "Al21": [7.0, 4.53, 1.14], "Al22": [7.27, 2.22, 7.83], "Al23": [0.56, 6.94, 4.16], "Al24": [3.09, 0.66, 7.78], "Al25": [1.94, 8.87, 6.0], "Al26": [5.42, 0.74, 9.89], "Al27": [2.8, 9.81, 0.2], "Al28": [8.32, 0.25, 6.35], "Al29": [4.83, 7.76, 10.85], "Al30": [5.78, 5.76, 9.36], "Al31": [1.36, 9.85, 2.83], "Al32": [8.49, 5.01, 8.98], "Al33": [4.83, 2.98, 2.82], "Al34": [5.96, 4.3, 5.68], "Al35": [7.58, 2.14, 2.01], "Al36": [8.29, 9.9, 9.42], "Al37": [4.92, 10.07, 2.38], "Al38": [0.58, 5.84, 0.12], "Al39": [6.44, 8.54, 5.09], "Al40": [7.16, 7.53, 7.83], "Al41": [3.32, 6.19, 6.44], "Al42": [2.79, 5.4, 2.52], "Al43": [4.75, 3.17, 8.2], "Al44": [2.83, 1.24, 3.98], "O45": [5.56, 4.17, 3.92], "O46": [1.97, 10.01, 4.57], "O47": [4.52, 1.31, 3.33], "O48": [7.72, 4.46, 5.35], "O49": [6.88, 5.97, 2.14], "O50": [10.33, 3.52, 5.09], "O51": [4.58, 10.24, 8.76], "O52": [5.96, 8.41, 6.79], "O53": [3.22, 9.2, 2.4], "O54": [8.24, 1.85, 3.64], "O55": [3.39, 2.39, 7.51], "O56": [9.81, 0.73, 9.14], "O57": [4.82, 5.53, 5.99], "O58": [9.09, 9.28, 0.43], "O59": [5.7, 8.5, 1.32], "O60": [8.51, 8.28, 8.72], "O61": [3.24, 8.37, 10.4], "O62": [0.69, 3.5, 2.28], "O63": [7.19, 5.14, 10.3], "O64": [3.4, 7.29, 7.88], "O65": [0.7, 7.7, 10.39], "O66": [2.95, 3.34, 10.73], "O67": [8.33, 1.98, 6.3], "O68": [3.35, 9.64, 6.79], "O69": [8.52, 3.22, 8.68], "O70": [0.81, 8.07, 2.81], "O71": [9.85, 5.92, 7.98], "O72": [3.28, 3.71, 2.51], "O73": [7.43, 0.41, 7.87], "O74": [8.33, 7.39, 6.39], "O75": [7.07, 5.76, 8.03], "O76": [0.75, 3.31, 8.11], "O77": [4.43, 4.73, 8.86], "O78": [4.77, 5.8, 0.14], "O79": [2.07, 4.93, 6.65], "O80": [6.86, 10.19, 10.44], "O81": [9.73, 9.74, 6.96], "O82": [2.08, 0.24, 9.22], "O83": [9.32, 6.28, 3.92], "O84": [8.41, 3.87, 1.92], "O85": [2.13, 5.55, 0.95], "O86": [8.74, 1.76, 0.73], "O87": [8.11, 8.49, 2.66], "O88": [1.13, 9.77, 0.95], "O89": [5.97, 3.09, 6.9], "O90": [7.7, 9.79, 5.05], "O91": [1.84, 5.76, 9.33], "O92": [1.09, 8.53, 7.98], "O93": [2.3, 2.68, 4.87], "O94": [6.9, 0.36, 2.12], "O95": [0.58, 2.12, 0.19], "O96": [2.08, 1.26, 2.37], "O97": [9.89, 4.59, 10.34], "O98": [0.5, 7.74, 5.73], "O99": [5.18, 9.02, 3.98], "O100": [2.96, 7.53, 5.2], "O101": [1.43, 1.04, 6.93], "O102": [5.89, 2.27, 9.2], "O103": [5.72, 7.63, 9.23], "O104": [1.58, 5.5, 3.81], "O105": [10.02, 0.15, 2.51], "O106": [4.37, 0.39, 0.47], "O107": [6.69, 6.85, 4.54], "O108": [6.06, 3.04, 1.57], "O109": [4.11, 6.49, 2.99]}}, "gap_in_hse06_ev": 5.44, "gap_in_r2scan_ev": 4.34, "levels": [{"charges": "+2/+1", "above_valence_edge_in_hse06_ev": 4.4, "below_conduction_edge_in_hse06_ev": 1.03, "above_valence_edge_in_r2scan_ev": 3.49}, {"charges": "+1/0", "above_valence_edge_in_hse06_ev": 3.53, "below_conduction_edge_in_hse06_ev": 1.91, "above_valence_edge_in_r2scan_ev": 2.74}, {"charges": "0/−1", "above_valence_edge_in_hse06_ev": 5.12, "below_conduction_edge_in_hse06_ev": 0.32, "above_valence_edge_in_r2scan_ev": 4.21}, {"charges": "−1/−2", "above_valence_edge_in_hse06_ev": 4.5, "below_conduction_edge_in_hse06_ev": 0.94, "above_valence_edge_in_r2scan_ev": 3.77}, {"charges": "+2/0", "above_valence_edge_in_hse06_ev": 3.96, "below_conduction_edge_in_hse06_ev": 1.47, "above_valence_edge_in_r2scan_ev": 3.11}, {"charges": "0/−2", "above_valence_edge_in_hse06_ev": 4.81, "below_conduction_edge_in_hse06_ev": 0.63, "above_valence_edge_in_r2scan_ev": 3.99}], "vertical_levels": [{"from_charge": "+1", "to_charge": "+2", "above_valence_edge_in_hse06_ev": 2.13, "below_conduction_edge_in_hse06_ev": 3.3}, {"from_charge": "0", "to_charge": "+1", "above_valence_edge_in_hse06_ev": 1.3, "below_conduction_edge_in_hse06_ev": 4.14}, {"from_charge": "−1", "to_charge": "0", "above_valence_edge_in_hse06_ev": 3.78, "below_conduction_edge_in_hse06_ev": 1.66}, {"from_charge": "−1", "to_charge": "−2", "above_valence_edge_in_hse06_ev": 6.66, "below_conduction_edge_in_hse06_ev": -1.23, "notes_on_hse06": ["Here it lies within the conduction band."]}, {"from_charge": "−2", "to_charge": "−1", "above_valence_edge_in_hse06_ev": 2.46, "below_conduction_edge_in_hse06_ev": 2.97}], "u_by_charge_in_hse06_ev": {"+1": -0.88, "0": 1.59, "−1": -0.62}, "neutral_formation_energy_as_first_relaxed_in_hse06_ev": 6.31, "neutral_formation_energy_as_first_relaxed_in_r2scan_ev": 6.62, "states_in_hse06": [{"charge": "+2", "unpaired_electrons": 0, "lowest_of_the_charges_tried_at_fermi_levels": "below 3.96 eV", "formation_energy_in_hse06_ev": -1.62, "formation_energy_in_r2scan_ev": 0.39, "correction_included_in_hse06_ev": 0.58, "O_atoms_that_moved_over_1.2_angstrom_and_may_have_moved_the_defect": 1, "unpaired_electrons_tried_in_either_method": [0], "starts": {"HSE06": 1, "r²SCAN": 10}, "largest_force_ev_per_angstrom": 0.015, "relaxed_positions_of_atoms_that_moved_over_0.15_angstrom": {"Al1": [9.8, 7.89, 7.41], "Al2": [8.49, 10.46, 3.58], "Al7": [2.24, 7.63, 9.05], "Al8": [-0.37, 8.42, 1.7], "Al11": [10.12, 2.7, 9.28], "Al12": [8.68, 6.23, 2.26], "Al13": [10.11, 0.54, 0.47], "Al15": [7.36, 9.1, 1.21], "Al18": [0.53, 10.3, 8.44], "Al23": [0.67, 6.92, 4.36], "Al25": [1.99, 8.95, 5.84], "Al35": [7.52, 1.92, 1.97], "Al38": [0.68, 5.69, 0.14], "O50": [10.4, 3.4, 5.18], "O54": [8.32, 1.97, 3.57], "O65": [-0.5, 6.88, 11.87], "O70": [0.82, 8.11, 3.08], "O79": [2.01, 5.08, 6.66], "O83": [9.46, 6.19, 3.93], "O84": [8.67, 4.38, 1.81], "O86": [8.78, 1.89, 0.8], "O87": [8.37, 8.04, 2.31], "O88": [1.06, 9.61, 0.98], "O91": [1.72, 5.94, 9.41], "O92": [0.78, 8.45, 8.61], "O94": [7.08, 0.19, 2.2], "O97": [9.99, 4.47, 10.32], "O98": [0.6, 7.78, 5.97], "O105": [9.99, -0.03, 2.45], "O108": [6.21, 3.01, 1.6]}}, {"charge": "+1", "unpaired_electrons": 1, "carriers": "on or beside the defect", "formation_energy_in_hse06_ev": 2.78, "formation_energy_in_r2scan_ev": 3.88, "correction_included_in_hse06_ev": 0.09, "O_atoms_that_moved_over_1.2_angstrom_and_may_have_moved_the_defect": 1, "atoms_with_most_spin": [{"atom": "Al38", "spin": 0.42, "from_where_the_vacancy_was_made_angstrom": 2.0, "bonds": "O at 1.79, O at 1.79, O at 1.87, O at 2.07 Å"}, {"atom": "Al7", "spin": 0.17, "from_where_the_vacancy_was_made_angstrom": 4.3, "bonds": "O at 1.75, O at 1.80, O at 1.82, O at 1.83 Å"}], "unpaired_electrons_tried_in_either_method": [1], "starts": {"HSE06": 1, "r²SCAN": 22}, "largest_force_ev_per_angstrom": 0.038, "relaxed_positions_of_atoms_that_moved_over_0.15_angstrom": {"Al2": [8.46, 10.42, 3.56], "Al8": [-0.41, 8.42, 1.73], "Al12": [8.61, 6.25, 2.33], "Al13": [10.11, 0.57, 0.49], "Al23": [0.62, 6.92, 4.33], "Al35": [7.55, 1.97, 1.98], "O65": [-0.6, 6.86, 12.02], "O70": [0.81, 8.12, 3.07], "O84": [8.61, 4.35, 1.87], "O86": [8.8, 1.92, 0.8], "O87": [8.32, 8.12, 2.39], "O92": [0.88, 8.5, 8.4], "O94": [7.06, 0.23, 2.18], "O98": [0.58, 7.76, 5.91], "O105": [9.98, -0.02, 2.45]}}, {"charge": "0", "unpaired_electrons": 0, "carriers": "on or beside the defect", "lowest_of_the_charges_tried_at_fermi_levels": "above 3.96 eV and below 4.81 eV", "formation_energy_in_hse06_ev": 6.31, "formation_energy_in_r2scan_ev": 6.62, "shortest_new_or_shortened_unbridged_contacts_between_the_films_cations": ["Al8–Al12 at 2.59 Å"], "unpaired_electrons_tried_in_either_method": [0, 2], "starts": {"HSE06": 1, "r²SCAN": 46}, "largest_force_ev_per_angstrom": 0.015, "relaxed_positions_of_atoms_that_moved_over_0.15_angstrom": {"Al12": [8.55, 6.89, 2.35], "Al38": [0.79, 5.72, 0.0]}}, {"charge": "−1", "unpaired_electrons": 1, "carriers": "on or beside the defect", "formation_energy_in_hse06_ev": 11.43, "formation_energy_in_r2scan_ev": 10.82, "correction_included_in_hse06_ev": 0.25, "O_atoms_that_moved_over_1.2_angstrom_and_may_have_moved_the_defect": 1, "shortest_new_or_shortened_unbridged_contacts_between_the_films_cations": ["Al5–Al21 at 2.40 Å"], "atoms_with_most_spin": [{"atom": "Al12", "spin": 0.31, "from_where_the_vacancy_was_made_angstrom": 2.1, "bonds": "O at 1.80, O at 1.81, O at 1.92, O at 2.09 Å"}, {"atom": "Al21", "spin": 0.17, "from_where_the_vacancy_was_made_angstrom": 3.5, "bonds": "O at 1.74, O at 1.77, O at 1.90, Al at 2.40 Å"}, {"atom": "Al5", "spin": 0.13, "from_where_the_vacancy_was_made_angstrom": 4.6, "bonds": "O at 1.74, O at 1.79, O at 1.90, Al at 2.40 Å"}], "unpaired_electrons_tried_in_either_method": [1], "starts": {"HSE06": 1, "r²SCAN": 20}, "largest_force_ev_per_angstrom": 0.016, "relaxed_positions_of_atoms_that_moved_over_0.15_angstrom": {"Al1": [9.84, 7.98, 7.04], "Al3": [8.91, 5.79, 5.68], "Al4": [0.97, 5.07, 7.8], "Al5": [5.7, 5.75, 3.23], "Al12": [8.3, 6.73, 2.71], "Al21": [6.83, 4.6, 1.46], "Al30": [5.66, 5.77, 9.45], "Al32": [8.17, 4.73, 9.4], "Al34": [6.02, 4.45, 5.77], "Al38": [0.43, 5.88, 0.29], "Al39": [6.63, 8.3, 5.07], "O45": [5.41, 4.12, 4.16], "O49": [9.69, 6.59, 1.38], "O50": [10.17, 3.78, 5.03], "O57": [5.02, 5.74, 6.23], "O63": [6.84, 4.91, 10.51], "O71": [10.02, 5.97, 7.14], "O74": [8.21, 7.35, 6.26], "O75": [7.19, 5.73, 8.29], "O78": [4.54, 5.9, 0.06], "O79": [2.25, 4.85, 6.62], "O83": [9.42, 6.28, 4.06], "O91": [1.71, 5.77, 9.25], "O93": [2.15, 2.71, 4.86], "O97": [9.69, 4.71, 10.39], "O98": [0.54, 7.92, 5.6], "O107": [6.77, 6.78, 4.13], "O108": [6.03, 2.89, 1.68]}}, {"charge": "−2", "unpaired_electrons": 0, "carriers": "on or beside the defect", "lowest_of_the_charges_tried_at_fermi_levels": "above 4.81 eV", "formation_energy_in_hse06_ev": 15.93, "formation_energy_in_r2scan_ev": 14.6, "correction_included_in_hse06_ev": 0.82, "O_atoms_that_moved_over_1.2_angstrom_and_may_have_moved_the_defect": 1, "shortest_new_or_shortened_unbridged_contacts_between_the_films_cations": ["Al8–Al12 at 2.50 Å", "Al33–Al34 at 2.58 Å"], "unpaired_electrons_tried_in_either_method": [0], "starts": {"HSE06": 1, "r²SCAN": 38}, "largest_force_ev_per_angstrom": 0.012, "relaxed_positions_of_atoms_that_moved_over_0.15_angstrom": {"Al3": [8.02, 6.2, 4.95], "Al5": [5.77, 6.76, 2.68], "Al8": [-0.03, 8.21, 0.87], "Al10": [8.67, 3.06, 4.82], "Al12": [8.82, 7.01, 2.32], "Al17": [3.3, 8.33, 3.65], "Al21": [6.79, 4.58, 1.4], "Al23": [0.73, 6.86, 4.27], "Al32": [8.51, 5.01, 9.17], "Al33": [4.92, 3.2, 3.08], "Al34": [5.8, 4.06, 5.34], "Al37": [4.85, 10.34, 2.45], "Al38": [0.89, 5.69, 0.1], "Al39": [6.24, 8.63, 5.01], "Al42": [3.18, 5.41, 2.59], "Al43": [4.89, 3.19, 8.09], "O45": [5.28, 5.02, 2.46], "O46": [2.15, 10.0, 4.58], "O48": [7.58, 4.5, 5.04], "O49": [7.33, 6.24, 1.89], "O50": [10.24, 3.71, 4.86], "O53": [3.19, 9.48, 2.21], "O57": [4.82, 5.35, 5.99], "O59": [5.79, 8.2, 1.34], "O63": [7.1, 4.97, 10.44], "O65": [0.71, 7.54, 10.42], "O67": [8.46, 2.05, 6.25], "O70": [1.36, 8.09, 3.19], "O72": [3.15, 3.61, 2.72], "O74": [8.31, 7.24, 6.33], "O75": [7.15, 5.76, 8.19], "O83": [9.43, 6.43, 3.88], "O84": [8.29, 3.81, 2.03], "O85": [2.36, 5.47, 1.01], "O89": [6.13, 3.16, 6.86], "O93": [2.18, 2.65, 4.96], "O96": [1.91, 1.32, 2.43], "O97": [9.84, 4.78, 10.55], "O98": [0.58, 7.65, 5.85], "O99": [4.97, 9.16, 3.93], "O104": [1.79, 5.5, 3.84], "O107": [6.59, 7.04, 4.28], "O108": [6.0, 2.88, 1.64], "O109": [3.97, 6.95, 2.84]}}]}